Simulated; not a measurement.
{"formula": "HfTiNi2Sn2", "space_group": "Pm", "property": "Mössbauer parameters", "of": {"nucleus": "119Sn"}, "method": {"name": "r²SCAN", "program": "dft", "known_error": "In our tests its isomer shifts missed 27 measured ones by 0.12 mm/s on average, and its splittings were typically a quarter off, and too large for tin(II)."}, "notes": ["The parameters are for atoms at rest. Velocities are for the γ ray of 23.87 keV. The splitting has the sign of eQVzz, for the excited level's tabulated quadrupole moment Q of −132 mb (Stone, IAEA, INDC(NDS)-0833, 2021). A site's number counts its element's sites in the structure's order.", "The isomer shift is against CaSnO₃ or SnO₂, from the density at the nucleus by a straight line that is fitted to the measured shifts of 27 sites. How well it ranks similar crystals hasn't been tested.", "Spin–orbit coupling is left out, which can move the gradients at and beside Hf and Sn. In our tests it moved some heavy elements' by next to nothing, and Bi's in Bi₂Se₃ by over half.", "Where the asymmetry is near 1, the signs and Vzz's axis say little.", "The remaining notes are on the crystal's structure and ground state.", "In an intermetallic compound, boride, carbide or silicide of a transition metal, the gap in r²SCAN can be too wide as well as too narrow."], "structure": {"cell": {"a": 8.479, "b": 4.24, "c": 12.715, "beta": 109.46}, "sites": [["Hf", "1a", 0, 0, 0], ["Hf", "1a", 0.2496, 0, 0.4986], ["Hf", "1a", 0.5015, 0, 0.0013], ["Hf", "1b", 0.1244, 0.5, 0.7485], ["Ti", "1a", 0.7504, 0, 0.5], ["Ti", "1b", 0.3756, 0.5, 0.2512], ["Ti", "1b", 0.6261, 0.5, 0.75], ["Ti", "1b", 0.8757, 0.5, 0.2501], ["Ni", "1a", 0.0573, 0, 0.6217], ["Ni", "1a", 0.3159, 0, 0.1293], ["Ni", "1a", 0.5657, 0, 0.6245], ["Ni", "1a", 0.8144, 0, 0.1296], ["Ni", "1b", 0.1873, 0.5, 0.3717], ["Ni", "1b", 0.441, 0.5, 0.8733], ["Ni", "1b", 0.6864, 0.5, 0.3747], ["Ni", "1b", 0.9331, 0.5, 0.8732], ["Sn", "1a", 0.1254, 0, 0.2498], ["Sn", "1a", 0.38, 0, 0.7487], ["Sn", "1a", 0.6272, 0, 0.2542], ["Sn", "1a", 0.8695, 0, 0.7474], ["Sn", "1b", 0.2518, 0.5, 0.0026], ["Sn", "1b", 0.5052, 0.5, 0.5], ["Sn", "1b", 0.7512, 0.5, 0.0018], ["Sn", "1b", 0.9933, 0.5, 0.4956]], "relaxed_in": "r²SCAN", "starting_structure": "a calculated one from the Open Quantum Materials Database"}, "values": {"sites": {"Sn1": {"isomer_shift_mm_per_s": 1.48, "quadrupole_splitting_mm_per_s": 0.28, "Vzz_1e21_V_per_m2": -3.34, "asymmetry": 0.11, "Vzz_axis": "at 55° to its shortest bond (to Ni)"}, "Sn2": {"isomer_shift_mm_per_s": 1.47, "quadrupole_splitting_mm_per_s": -0.22, "Vzz_1e21_V_per_m2": 2.49, "asymmetry": 0.69, "Vzz_axis": "towards a neighbouring Ni"}, "Sn3": {"isomer_shift_mm_per_s": 1.49, "quadrupole_splitting_mm_per_s": 0.15, "Vzz_1e21_V_per_m2": -1.77, "asymmetry": 0.45, "Vzz_axis": "at 56° to its shortest bond (to Ni)"}, "Sn4": {"isomer_shift_mm_per_s": 1.47, "quadrupole_splitting_mm_per_s": 0.15, "Vzz_1e21_V_per_m2": -1.82, "asymmetry": 0.03, "Vzz_axis": "towards a neighbouring Ni"}, "Sn5": {"isomer_shift_mm_per_s": 1.48, "quadrupole_splitting_mm_per_s": 0.2, "Vzz_1e21_V_per_m2": -2.19, "asymmetry": 0.86, "Vzz_axis": "along b"}, "Sn6": {"isomer_shift_mm_per_s": 1.49, "quadrupole_splitting_mm_per_s": -0.19, "Vzz_1e21_V_per_m2": 2.27, "asymmetry": 0.22, "Vzz_axis": "at 84° to its shortest bond (to Ni)"}, "Sn7": {"isomer_shift_mm_per_s": 1.47, "quadrupole_splitting_mm_per_s": -0.28, "Vzz_1e21_V_per_m2": 3.19, "asymmetry": 0.5, "Vzz_axis": "at 53° to its shortest bond (to Ni)"}, "Sn8": {"isomer_shift_mm_per_s": 1.48, "quadrupole_splitting_mm_per_s": 0.14, "Vzz_1e21_V_per_m2": -1.57, "asymmetry": 0.63, "Vzz_axis": "towards a neighbouring Ni"}}, "mean_isomer_shift_mm_per_s": 1.48}, "ground_state": {"method": "r²SCAN", "program": "dft", "energy_above_hull_meV_per_atom": 9, "magnetic_order": "none"}, "notes_on_the_results": {"notes": ["By Löwdin's projections, Sn1's valence shell holds 1.39 s and 3.31 p electrons, of which the p orbital along the axis of Vzz holds 1.11 electrons, and the two across it 1.10 each on average; Sn2's valence shell holds 1.36 s and 3.28 p electrons, of which the p orbital along the axis of Vzz holds 1.08 electrons, and the two across it 1.10 each on average; Sn7's valence shell holds 1.35 s and 3.28 p electrons, of which the p orbital along the axis of Vzz holds 1.09 electrons, and the two across it 1.09 each on average. These counts move charge from anions to cations, so they compare only between sites with like neighbours, and to about 0.03 electron. In our tests an imbalance of under 0.2 electron followed the gradient poorly. In a few test crystals an s electron was worth about +3.6 mm/s of shift, and a p electron −0.4."]}, "run_times": {"this_property": ["r²SCAN single point with electric field gradients (24 atoms, 100 k-points): 68 s on 16 vCPUs (AMD EPYC).", "r²SCAN single point (24 atoms, 100 k-points): 82 s on 16 vCPUs (AMD EPYC).", "Together these used 40 vCPU-minutes."]}}